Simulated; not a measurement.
{"formula": "Hf2Cr3Fe", "space_group": "C2/m", "property": "orbital make-up of the electronic states", "method": {"name": "r²SCAN, with Löwdin's projections of the states", "program": "our DFT code", "known_error": "In our tests on 61 crystals, our DFT code and VASP agreed within 0.05 eV on a centre and 1 point on a share nine times in ten, but another choice of orbitals often changes a share by 10 to 60% of itself, and typically moves a centre by 0.1 eV, or by 0.3 for an early metal's d and 0.7 for a metal's p."}, "notes": ["Our DFT code projects the states on free atoms' orbitals, made orthogonal by Löwdin's method, and our own script averages over energy, so counts and shares are approximate.", "A shell's centre is the mean energy of the middle 80% of its filled states, over all its element's atoms, and its marks are the means around their 10% and 90% points. Its count includes its share of the bonds, so a formally empty shell has one too.", "Energies are from the Fermi level, and states are counted down to −12 eV, or −17 for Hf 5d and Cr 3d. A shell may have gaps between its marks, so its centre is a mean and needn't be a level. Weight in a distant band can pull a mark far out, and the centre too.", "Densities of states are of both spins, and are converged to about 5%, except beside narrow peaks and in dips. Those at the Fermi level are averaged over about 0.1 eV, so beside a steep edge they take in its tail.", "The rest of the states lies in shells that aren't named, such as most elements' outer s, or in no orbital, as between the atoms. Most metals' empty p shells aren't projected on, so their neighbours' counts and shares take in part of that weight.", "These states are calculated without spin–orbit coupling, which would split Hf 5d.", "The remaining notes are on the crystal's structure and ground state.", "r²SCAN puts the magnetic metals Cr, Fe and Co too low in energy beside many of their compounds, so one that has been made can seem unstable, most of all where that element is among its competing phases.", "r²SCAN can give a metal moments that are too large, or that the real one lacks, and can choose the wrong order."], "values": {"filled_shells": {"Hf 5d": {"electrons_per_atom": 3.1, "centre_eV": -1.84, "lower_mark_eV": -3.9, "upper_mark_eV": -0.5}, "Cr 3d": {"electrons_per_atom": 5.1, "centre_eV": -1.8, "lower_mark_eV": -3.5, "upper_mark_eV": -0.5}, "Fe 3d": {"electrons_per_atom": 6.7, "centre_eV": -2.28, "lower_mark_eV": -3.7, "upper_mark_eV": -0.6}}, "states_at_the_fermi_level_per_eV_per_atom": 0.57, "mean_states_per_eV_per_atom_in_ranges_from_the_fermi_level": {"−1.5 to 0 eV": 1.42, "−0.3 to 0 eV": 0.85, "0 to 0.3 eV": 0.51, "0 to 1.5 eV": 0.93}, "shares_at_the_fermi_level_percent": {"Cr 3d": 53, "Hf 5d": 24, "Fe 3d": 10, "the rest": 13}, "states_at_the_fermi_level_per_eV_per_atom_of_its_element": {"Hf 5d": 0.42, "Cr 3d": 0.6, "Fe 3d": 0.34}}, "structure": {"cell": {"a": 8.434, "b": 5.147, "c": 4.968, "beta": 122.53}, "sites": [["Hf", "4i", 0.3746, 0, 0.6256], ["Cr", "2a", 0, 0, 0], ["Cr", "4e", 0.25, 0.25, 0], ["Fe", "2c", 0, 0, 0.5]], "relaxed_in": "r²SCAN", "starting_structure": "a calculated one from the Alexandria database"}, "ground_state": {"method": "r²SCAN", "program": "our DFT code", "energy_above_hull_meV_per_atom": 105, "magnetic_order": "ferrimagnetic"}, "notes_on_the_results": {"notes": ["Within 1.5 eV of the Fermi level the density of states, per eV and atom and averaged over about 0.1 eV, is highest (1.75) at −1.40 eV. Within 1.5 eV of the Fermi level it is lowest (0.51) at +0.15 eV.", "The remaining notes are on the crystal's structure and ground state.", "The crystal's relaxation began in space group R-3m with 6 atoms in the primitive cell, and didn't keep that symmetry."]}, "run_times": {"this_property": ["Our DFT code, r²SCAN single point with density of states (6 atoms, 9×9×9 k-mesh, 16×16×16 k-mesh for the density of states, spin-polarised): 72 s on 16 vCPUs (AMD EPYC)."]}}